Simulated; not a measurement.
{"material": "amorphous Zr₀.₆Si₀.₄O₁.₇₁N₀.₁₉ on GaN", "family": "amorphous insulators on GaN and silicon carbide", "design": {"channel": "GaN", "host": "Zr", "guest": "Si", "share": 0.4, "nitrogen": 0.1}, "what": "one periodic stack of amorphous Zr₀.₆Si₀.₄O₁.₇₁N₀.₁₉ and GaN(0001), with two interfaces", "formula": "Ga120Zr24H18N128O77Si16", "method": "Quenched from the melt with the learned potential PET-MAD, and partly relaxed in r²SCAN with the channel's inner planes held. The barriers use this stack's line-up, HSE06 edges for the channel, and dielectric-dependent PBE0 edges for the vibrating glass. The channel is two mirrored halves, whose backs are capped with hydrogen and face each other across a gap.", "check_against_measurements": {"summary": "Barriers for holes were compared with 18 photoemission values from three groups, mostly of simple oxides on GaN. A change of insulator within one group's values was 0.63 eV off, against 1.03 eV for predicting no change, but among the metal oxides alone it was hardly better than predicting no change. Barriers for electrons failed the same check (1.6 eV off, no better than no change), and oxynitrides, the interface's own dipole and the other properties are unchecked.", "properties": {"barrier for holes": {"bar": "missed, with an error in a change of 0.63 eV, where 0.5 was allowed and predicting no change gives 1.03", "least_change_taken_as_resolved": "0.65 eV"}}, "failed": {"barrier for electrons": "an error in a change of 1.63 eV, against a bar of 0.50 and 1.60 for predicting no change"}}, "known_limit": "Against 12 measured cases on GaN and SiC, ten of this method's conduction edges were within about 0.8 eV, as often high as low. MgO's was about 3 eV too low, and that of an oxide of Al and Ti 1.5 eV too high. So a change in the barrier for electrons between insulators was no better than predicting none.", "caveats": ["By our own rule, a cell is partly crystallised if its cations' strongest Bragg peak is over half a perfect crystal's. Glassy ones have 0.15 to 0.4 of it, and some lie between.", "The hybrid's gaps of these glasses can miss those of real films by about 2 eV either way. Silica's is 9.9 eV against a measured 8.9 (Afanas'ev and Stesmans, 2000), and MgO's barriers on GaN are 2.3 eV for holes and 0.1 for electrons, against a measured 1.2 and 2.8 (Supardan and colleagues, 2019)."], "against_photoemission": "This very pair wasn't compared. In the check's ZrO₂ on GaN, the insulator's conduction edge over the channel's valence edge is 0.32 eV below one group's measured value, and the barrier for holes is 0.75 eV above one group's measured value. Nitrogen moves the valence edge, and this design may miss by another amount.", "quench_ps": 13.8, "partly_crystallised": false, "strongest_bragg_peak_of_the_cations": 0.224, "barriers_ev": {"electrons": 1.684, "holes": 1.21}, "r2scan_gap_at_one_k_point_ev": 2.074, "largest_force_left_ev_angstrom": 0.061, "structure_from_learned_potential": {"lattice_angstrom": [[9.567, 5.524, 0.0], [-9.567, 5.524, 0.0], [0.0, 0.0, 46.817]], "sites_fractional": [["Ga", 0.997, 0.5047, 0.6003], ["Ga", 0.1691, 0.8339, 0.5999], ["Ga", 0.0062, 0.0057, 0.6005], ["Ga", 0.1577, 0.3327, 0.5977], ["Ga", 0.3294, 0.663, 0.5992], ["Ga", 0.336, 0.1761, 0.5983], ["Ga", 0.5018, 0.5063, 0.5993], ["Ga", 0.6688, 0.8382, 0.5974], ["Ga", 0.4986, 0.0029, 0.5996], ["Ga", 0.6684, 0.3367, 0.6006], ["Ga", 0.8281, 0.6689, 0.6003], ["Ga", 0.8333, 0.1699, 0.599], ["N", 0.1643, 0.6663, 0.585], ["N", 0.3316, 0.0044, 0.5862], ["N", 0.1663, 0.1702, 0.5846], ["N", 0.3298, 0.4977, 0.5852], ["N", 0.4964, 0.8333, 0.5864], ["N", 0.5048, 0.3396, 0.5859], ["N", 0.6676, 0.6701, 0.584], ["N", 0.8396, 0.0063, 0.5858], ["N", 0.6669, 0.1697, 0.5854], ["N", 0.8328, 0.5052, 0.5865], ["N", 0.9997, 0.8346, 0.5879], ["N", 0.9947, 0.3392, 0.5854], ["Ga", 0.166, 0.6661, 0.5439], ["Ga", 0.333, 0.0004, 0.5442], ["Ga", 0.1664, 0.1668, 0.5435], ["Ga", 0.3332, 0.4997, 0.5438], ["Ga", 0.4991, 0.8331, 0.5442], ["Ga", 0.5013, 0.3345, 0.5441], ["Ga", 0.667, 0.6666, 0.5434], ["Ga", 0.835, 0.0013, 0.544], ["Ga", 0.6669, 0.1674, 0.5441], ["Ga", 0.8333, 0.5007, 0.5444], ["Ga", 0.9997, 0.8334, 0.5448], ["Ga", 0.999, 0.3345, 0.5437], ["N", 0.0, 0.5, 0.5302], ["N", 0.1667, 0.8333, 0.5302], ["N", 0.0, 0.0, 0.5302], ["N", 0.1667, 0.3333, 0.5302], ["N", 0.3333, 0.6667, 0.5302], ["N", 0.3333, 0.1667, 0.5302], ["N", 0.5, 0.5, 0.5302], ["N", 0.6667, 0.8333, 0.5302], ["N", 0.5, 0.0, 0.5302], ["N", 0.6667, 0.3333, 0.5302], ["N", 0.8333, 0.6667, 0.5302], ["N", 0.8333, 0.1667, 0.5302], ["Ga", 0.0, 0.5, 0.4884], ["Ga", 0.1667, 0.8333, 0.4884], ["Ga", 0.0, 0.0, 0.4884], ["Ga", 0.1667, 0.3333, 0.4884], ["Ga", 0.3333, 0.6667, 0.4884], ["Ga", 0.3333, 0.1667, 0.4884], ["Ga", 0.5, 0.5, 0.4884], ["Ga", 0.6667, 0.8333, 0.4884], ["Ga", 0.5, 0.0, 0.4884], ["Ga", 0.6667, 0.3333, 0.4884], ["Ga", 0.8333, 0.6667, 0.4884], ["Ga", 0.8333, 0.1667, 0.4884], ["N", 0.1667, 0.6667, 0.4747], ["N", 0.3333, 1.0, 0.4747], ["N", 0.1667, 0.1667, 0.4747], ["N", 0.3333, 0.5, 0.4747], ["N", 0.5, 0.8333, 0.4747], ["N", 0.5, 0.3333, 0.4747], ["N", 0.6667, 0.6667, 0.4747], ["N", 0.8333, 1.0, 0.4747], ["N", 0.6667, 0.1667, 0.4747], ["N", 0.8333, 0.5, 0.4747], ["N", 0.0, 0.8333, 0.4747], ["N", 1.0, 0.3333, 0.4747], ["Ga", 0.1667, 0.6667, 0.4329], ["Ga", 0.3333, 1.0, 0.4329], ["Ga", 0.1667, 0.1667, 0.4329], ["Ga", 0.3333, 0.5, 0.4329], ["Ga", 0.5, 0.8333, 0.4329], ["Ga", 0.5, 0.3333, 0.4329], ["Ga", 0.6667, 0.6667, 0.4329], ["Ga", 0.8333, 1.0, 0.4329], ["Ga", 0.6667, 0.1667, 0.4329], ["Ga", 0.8333, 0.5, 0.4329], ["Ga", 0.0, 0.8333, 0.4329], ["Ga", 1.0, 0.3333, 0.4329], ["N", 0.0, 0.5, 0.4192], ["N", 0.1667, 0.8333, 0.4192], ["N", 0.0, 0.0, 0.4192], ["N", 0.1667, 0.3333, 0.4192], ["N", 0.3333, 0.6667, 0.4192], ["N", 0.3333, 0.1667, 0.4192], ["N", 0.5, 0.5, 0.4192], ["N", 0.6667, 0.8333, 0.4192], ["N", 0.5, 0.0, 0.4192], ["N", 0.6667, 0.3333, 0.4192], ["N", 0.8333, 0.6667, 0.4192], ["N", 0.8333, 0.1667, 0.4192], ["Ga", 0.0, 0.5, 0.3774], ["Ga", 0.1667, 0.8333, 0.3774], ["Ga", 0.0, 0.0, 0.3774], ["Ga", 0.1667, 0.3333, 0.3774], ["Ga", 0.3333, 0.6667, 0.3774], ["Ga", 0.3333, 0.1667, 0.3774], ["Ga", 0.5, 0.5, 0.3774], ["Ga", 0.6667, 0.8333, 0.3774], ["Ga", 0.5, 0.0, 0.3774], ["Ga", 0.6667, 0.3333, 0.3774], ["Ga", 0.8333, 0.6667, 0.3774], ["Ga", 0.8333, 0.1667, 0.3774], ["N", 0.1667, 0.6667, 0.3637], ["N", 0.3333, 1.0, 0.3637], ["N", 0.1667, 0.1667, 0.3637], ["N", 0.3333, 0.5, 0.3637], ["N", 0.5, 0.8333, 0.3637], ["N", 0.5, 0.3333, 0.3637], ["N", 0.6667, 0.6667, 0.3637], ["N", 0.8333, 1.0, 0.3637], ["N", 0.6667, 0.1667, 0.3637], ["N", 0.8333, 0.5, 0.3637], ["N", 0.0, 0.8333, 0.3637], ["N", 1.0, 0.3333, 0.3637], ["H", 0.3333, 1.0, 0.3419], ["H", 0.1667, 0.1667, 0.3419], ["H", 0.3333, 0.5, 0.3419], ["H", 0.5, 0.8333, 0.3419], ["H", 0.6667, 0.6667, 0.3419], ["H", 0.6667, 0.1667, 0.3419], ["H", 0.8333, 0.5, 0.3419], ["H", 0.0, 0.8333, 0.3419], ["H", 1.0, 0.3333, 0.3419], ["Ga", 0.9976, 0.4993, 0.0034], ["Ga", 0.1702, 0.8311, 0.9993], ["Ga", 0.0063, 0.0033, 0.9995], ["Ga", 0.1666, 0.3357, 0.9987], ["Ga", 0.3408, 0.6655, 0.9995], ["Ga", 0.3376, 0.1752, 0.9997], ["Ga", 0.5032, 0.5026, 0.0051], ["Ga", 0.668, 0.8336, 0.0007], ["Ga", 0.5, 0.0002, 0.9978], ["Ga", 0.6661, 0.3351, 0.0002], ["Ga", 0.8325, 0.6674, 0.001], ["Ga", 0.8347, 0.1695, 0.9963], ["N", 0.1715, 0.6655, 0.0135], ["N", 0.3341, 0.0029, 0.0118], ["N", 0.1685, 0.1707, 0.0131], ["N", 0.3323, 0.4983, 0.0143], ["N", 0.5025, 0.837, 0.0134], ["N", 0.5034, 0.3345, 0.0158], ["N", 0.6706, 0.672, 0.0155], ["N", 0.8371, 0.0036, 0.0119], ["N", 0.6676, 0.1671, 0.0119], ["N", 0.8301, 0.4999, 0.0149], ["N", 0.0047, 0.8356, 0.0129], ["N", 0.9976, 0.3306, 0.0138], ["Ga", 0.1679, 0.667, 0.0555], ["Ga", 0.3339, 0.0006, 0.0546], ["Ga", 0.1672, 0.1676, 0.055], ["Ga", 0.3319, 0.4995, 0.0558], ["Ga", 0.5003, 0.8341, 0.0552], ["Ga", 0.5007, 0.3326, 0.0565], ["Ga", 0.6681, 0.6683, 0.0565], ["Ga", 0.8342, 0.0014, 0.0545], ["Ga", 0.6672, 0.1665, 0.0544], ["Ga", 0.832, 0.4995, 0.0561], ["Ga", 0.0012, 0.8342, 0.0551], ["Ga", 0.9992, 0.3316, 0.0553], ["N", 0.0, 0.5, 0.0691], ["N", 0.1667, 0.8333, 0.0691], ["N", 0.0, 0.0, 0.0691], ["N", 0.1667, 0.3333, 0.0691], ["N", 0.3333, 0.6667, 0.0691], ["N", 0.3333, 0.1667, 0.0691], ["N", 0.5, 0.5, 0.0691], ["N", 0.6667, 0.8333, 0.0691], ["N", 0.5, 0.0, 0.0691], ["N", 0.6667, 0.3333, 0.0691], ["N", 0.8333, 0.6667, 0.0691], ["N", 0.8333, 0.1667, 0.0691], ["Ga", 0.0, 0.5, 0.1109], ["Ga", 0.1667, 0.8333, 0.1109], ["Ga", 0.0, 0.0, 0.1109], ["Ga", 0.1667, 0.3333, 0.1109], ["Ga", 0.3333, 0.6667, 0.1109], ["Ga", 0.3333, 0.1667, 0.1109], ["Ga", 0.5, 0.5, 0.1109], ["Ga", 0.6667, 0.8333, 0.1109], ["Ga", 0.5, 0.0, 0.1109], ["Ga", 0.6667, 0.3333, 0.1109], ["Ga", 0.8333, 0.6667, 0.1109], ["Ga", 0.8333, 0.1667, 0.1109], ["N", 0.1667, 0.6667, 0.1246], ["N", 0.3333, 1.0, 0.1246], ["N", 0.1667, 0.1667, 0.1246], ["N", 0.3333, 0.5, 0.1246], ["N", 0.5, 0.8333, 0.1246], ["N", 0.5, 0.3333, 0.1246], ["N", 0.6667, 0.6667, 0.1246], ["N", 0.8333, 1.0, 0.1246], ["N", 0.6667, 0.1667, 0.1246], ["N", 0.8333, 0.5, 0.1246], ["N", 0.0, 0.8333, 0.1246], ["N", 1.0, 0.3333, 0.1246], ["Ga", 0.1667, 0.6667, 0.1664], ["Ga", 0.3333, 1.0, 0.1664], ["Ga", 0.1667, 0.1667, 0.1664], ["Ga", 0.3333, 0.5, 0.1664], ["Ga", 0.5, 0.8333, 0.1664], ["Ga", 0.5, 0.3333, 0.1664], ["Ga", 0.6667, 0.6667, 0.1664], ["Ga", 0.8333, 1.0, 0.1664], ["Ga", 0.6667, 0.1667, 0.1664], ["Ga", 0.8333, 0.5, 0.1664], ["Ga", 0.0, 0.8333, 0.1664], ["Ga", 1.0, 0.3333, 0.1664], ["N", 0.0, 0.5, 0.1801], ["N", 0.1667, 0.8333, 0.1801], ["N", 0.0, 0.0, 0.1801], ["N", 0.1667, 0.3333, 0.1801], ["N", 0.3333, 0.6667, 0.1801], ["N", 0.3333, 0.1667, 0.1801], ["N", 0.5, 0.5, 0.1801], ["N", 0.6667, 0.8333, 0.1801], ["N", 0.5, 0.0, 0.1801], ["N", 0.6667, 0.3333, 0.1801], ["N", 0.8333, 0.6667, 0.1801], ["N", 0.8333, 0.1667, 0.1801], ["Ga", 0.0, 0.5, 0.2219], ["Ga", 0.1667, 0.8333, 0.2219], ["Ga", 0.0, 0.0, 0.2219], ["Ga", 0.1667, 0.3333, 0.2219], ["Ga", 0.3333, 0.6667, 0.2219], ["Ga", 0.3333, 0.1667, 0.2219], ["Ga", 0.5, 0.5, 0.2219], ["Ga", 0.6667, 0.8333, 0.2219], ["Ga", 0.5, 0.0, 0.2219], ["Ga", 0.6667, 0.3333, 0.2219], ["Ga", 0.8333, 0.6667, 0.2219], ["Ga", 0.8333, 0.1667, 0.2219], ["N", 0.1667, 0.6667, 0.2356], ["N", 0.3333, 1.0, 0.2356], ["N", 0.1667, 0.1667, 0.2356], ["N", 0.3333, 0.5, 0.2356], ["N", 0.5, 0.8333, 0.2356], ["N", 0.5, 0.3333, 0.2356], ["N", 0.6667, 0.6667, 0.2356], ["N", 0.8333, 1.0, 0.2356], ["N", 0.6667, 0.1667, 0.2356], ["N", 0.8333, 0.5, 0.2356], ["N", 0.0, 0.8333, 0.2356], ["N", 1.0, 0.3333, 0.2356], ["H", 0.3333, 1.0, 0.2574], ["H", 0.1667, 0.1667, 0.2574], ["H", 0.3333, 0.5, 0.2574], ["H", 0.5, 0.8333, 0.2574], ["H", 0.6667, 0.6667, 0.2574], ["H", 0.6667, 0.1667, 0.2574], ["H", 0.8333, 0.5, 0.2574], ["H", 0.0, 0.8333, 0.2574], ["H", 1.0, 0.3333, 0.2574], ["O", 0.2748, 0.6187, 0.6379], ["O", 0.6579, 0.7156, 0.6838], ["N", 0.7162, 0.7871, 0.9047], ["O", 0.4095, 0.1529, 0.7881], ["O", 0.9515, 0.9825, 0.6921], ["Zr", 0.3864, 0.2485, 0.8215], ["O", 0.3342, 0.8984, 0.9015], ["Zr", 0.7786, 0.9014, 0.7734], ["O", 0.0549, 0.0377, 0.6401], ["O", 0.1415, 0.3604, 0.9605], ["O", 0.8722, 0.0368, 0.8066], ["O", 0.6642, 0.0091, 0.9097], ["Si", 0.0842, 0.0205, 0.9279], ["Zr", 0.3032, 0.0326, 0.8811], ["N", 0.7228, 0.5137, 0.7487], ["O", 0.9997, 0.5438, 0.6423], ["O", 0.1828, 0.13, 0.8196], ["Si", 0.5171, 0.1079, 0.7754], ["O", 0.5209, 0.1948, 0.9041], ["O", 0.8396, 0.1719, 0.639], ["O", 0.6791, 0.4174, 0.8717], ["O", 0.9483, 0.2459, 0.8426], ["Zr", 0.8202, 0.5161, 0.6711], ["O", 0.7016, 0.346, 0.6399], ["O", 0.831, 0.8204, 0.7366], ["O", 0.0205, 0.3343, 0.7584], ["N", 0.4198, 0.8004, 0.8432], ["O", 0.4972, 0.9976, 0.9576], ["O", 0.2465, 0.0174, 0.6773], ["O", 0.6255, 0.3212, 0.9594], ["Zr", 0.6582, 0.6179, 0.7189], ["Zr", 0.8968, 0.8196, 0.8836], ["Si", 0.0442, 0.4155, 0.8455], ["O", 0.119, 0.6985, 0.7553], ["Si", 0.9492, 0.1959, 0.7387], ["O", 0.4392, 0.8156, 0.7003], ["O", 0.1919, 0.2246, 0.6787], ["Si", 0.7341, 0.4211, 0.777], ["O", 0.568, 0.8244, 0.7531], ["O", 0.0077, 0.0852, 0.746], ["Zr", 0.8003, 0.9815, 0.9338], ["O", 0.5368, 0.1092, 0.6994], ["Si", 0.1645, 0.6636, 0.651], ["O", 0.886, 0.9795, 0.8557], ["Zr", 0.009, 0.9499, 0.8237], ["O", 0.9419, 0.4669, 0.8594], ["Si", 0.836, 0.4618, 0.8838], ["O", 0.4939, 0.5698, 0.7445], ["O", 0.1886, 0.8083, 0.6381], ["Zr", 0.651, 0.6, 0.8245], ["Zr", 0.3131, 0.7636, 0.9323], ["O", 0.7831, 0.0757, 0.7464], ["Zr", 0.3115, 0.4245, 0.6575], ["O", 0.0188, 0.0212, 0.9593], ["Zr", 0.9429, 0.6928, 0.7498], ["O", 0.9712, 0.04, 0.9082], ["O", 0.6578, 0.7335, 0.7964], ["Zr", 0.6005, 0.9772, 0.719], ["O", 0.4487, 0.0014, 0.7477], ["O", 0.3323, 0.2165, 0.6368], ["O", 0.4428, 0.7142, 0.9074], ["O", 0.1281, 0.327, 0.6369], ["Si", 0.8364, 0.08, 0.8388], ["O", 0.1007, 0.9166, 0.7307], ["O", 0.3596, 0.2373, 0.9626], ["O", 0.4263, 0.0569, 0.8442], ["Zr", 0.3506, 0.5965, 0.8329], ["Si", 0.3085, 0.6596, 0.7025], ["N", 0.5036, 0.5446, 0.6385], ["Si", 0.206, 0.1118, 0.6581], ["O", 0.0298, 0.8551, 0.9198], ["O", 0.7761, 0.3424, 0.6932], ["O", 0.2357, 0.1051, 0.9146], ["O", 0.9076, 0.512, 0.7801], ["O", 0.7, 0.8347, 0.6352], ["Zr", 0.3168, 0.0275, 0.7166], ["O", 0.8919, 0.6197, 0.8969], ["O", 0.9821, 0.2462, 0.706], ["Zr", 0.0078, 0.3806, 0.9379], ["O", 0.3864, 0.6746, 0.9609], ["Si", 0.6556, 0.6865, 0.65], ["O", 0.8915, 0.6479, 0.7055], ["O", 0.8444, 0.6634, 0.9623], ["O", 0.8299, 0.3579, 0.9097], ["O", 0.1938, 0.4701, 0.8613], ["Zr", 0.9621, 0.1437, 0.6696], ["Si", 0.4331, 0.6632, 0.7571], ["Zr", 0.5833, 0.8368, 0.8751], ["O", 0.1039, 0.9269, 0.8615], ["O", 0.4033, 0.2184, 0.7256], ["O", 0.7358, 0.0495, 0.6868], ["O", 0.1769, 0.6594, 0.6861], ["Si", 0.5028, 0.3634, 0.9497], ["O", 0.1267, 0.5909, 0.9218], ["Si", 0.9822, 0.9583, 0.7238], ["O", 0.3435, 0.6202, 0.787], ["Zr", 0.639, 0.1541, 0.9329], ["O", 0.9596, 0.4874, 0.9643], ["N", 0.5207, 0.4365, 0.9165], ["Zr", 0.6168, 0.3123, 0.7212], ["Zr", 0.5537, 0.6496, 0.9318], ["O", 0.6592, 0.4315, 0.8067], ["O", 0.5328, 0.5096, 0.9663], ["O", 0.2913, 0.6278, 0.7374], ["Zr", 0.669, 0.1629, 0.6613], ["O", 0.5472, 0.6547, 0.8542], ["N", 0.6603, 0.2561, 0.7632], ["Zr", 0.1102, 0.5301, 0.7728], ["O", 0.3303, 0.5358, 0.6909], ["O", 0.5199, 0.0317, 0.6377], ["Si", 0.5307, 0.3373, 0.8901], ["O", 0.6216, 0.4588, 0.6924], ["O", 0.427, 0.4489, 0.8197], ["Si", 0.5091, 0.9743, 0.8329], ["O", 0.8388, 0.728, 0.844], ["O", 0.4046, 0.2643, 0.8663], ["O", 0.7846, 0.6485, 0.6412], ["N", 0.8269, 0.1742, 0.9542], ["O", 0.1734, 0.7941, 0.9599], ["O", 0.5422, 0.0135, 0.7989], ["N", 0.6702, 0.0227, 0.8479], ["Zr", 0.9853, 0.6645, 0.9382], ["O", 0.6782, 0.8205, 0.9607], ["O", 0.9405, 0.8421, 0.7862], ["O", 0.1103, 0.498, 0.8153]]}, "structure_after_r2scan": {"lattice_angstrom": [[9.567, 5.524, 0.0], [-9.567, 5.524, 0.0], [0.0, 0.0, 46.817]], "sites_fractional": [["Ga", 0.9965, 0.503, 0.6001], ["Ga", 0.1689, 0.8318, 0.6002], ["Ga", 0.006, 0.0041, 0.6004], ["Ga", 0.157, 0.3311, 0.5977], ["Ga", 0.3292, 0.6612, 0.5991], ["Ga", 0.3353, 0.1746, 0.5983], ["Ga", 0.5017, 0.5045, 0.5993], ["Ga", 0.6687, 0.8364, 0.5978], ["Ga", 0.4979, 0.0012, 0.5996], ["Ga", 0.668, 0.3346, 0.6005], ["Ga", 0.8274, 0.6669, 0.6005], ["Ga", 0.8328, 0.1681, 0.5991], ["N", 0.1643, 0.6648, 0.585], ["N", 0.3308, 0.0027, 0.5864], ["N", 0.1658, 0.1688, 0.5845], ["N", 0.3296, 0.4962, 0.5852], ["N", 0.4965, 0.8318, 0.5865], ["N", 0.5045, 0.3378, 0.5859], ["N", 0.6675, 0.6688, 0.5841], ["N", 0.8392, 0.0045, 0.5859], ["N", 0.6666, 0.1679, 0.5855], ["N", 0.8324, 0.5038, 0.5865], ["N", 0.9994, 0.8328, 0.588], ["N", 0.994, 0.3375, 0.5854], ["Ga", 0.1661, 0.666, 0.5438], ["Ga", 0.3329, 0.0003, 0.5443], ["Ga", 0.1664, 0.1668, 0.5435], ["Ga", 0.3331, 0.4996, 0.5439], ["Ga", 0.4992, 0.833, 0.5443], ["Ga", 0.5013, 0.3344, 0.5442], ["Ga", 0.667, 0.6665, 0.5434], ["Ga", 0.8349, 0.0011, 0.5441], ["Ga", 0.6669, 0.1673, 0.5441], ["Ga", 0.8332, 0.5006, 0.5444], ["Ga", 0.9996, 0.833, 0.5449], ["Ga", 0.9989, 0.3343, 0.5438], ["N", 0.0, 0.5, 0.5302], ["N", 0.1667, 0.8333, 0.5302], ["N", 0.0, 0.0, 0.5302], ["N", 0.1667, 0.3333, 0.5302], ["N", 0.3333, 0.6667, 0.5302], ["N", 0.3333, 0.1667, 0.5302], ["N", 0.5, 0.5, 0.5302], ["N", 0.6667, 0.8333, 0.5302], ["N", 0.5, 0.0, 0.5302], ["N", 0.6667, 0.3333, 0.5302], ["N", 0.8333, 0.6667, 0.5302], ["N", 0.8333, 0.1667, 0.5302], ["Ga", 0.0, 0.5, 0.4884], ["Ga", 0.1667, 0.8333, 0.4884], ["Ga", 0.0, 0.0, 0.4884], ["Ga", 0.1667, 0.3333, 0.4884], ["Ga", 0.3333, 0.6667, 0.4884], ["Ga", 0.3333, 0.1667, 0.4884], ["Ga", 0.5, 0.5, 0.4884], ["Ga", 0.6667, 0.8333, 0.4884], ["Ga", 0.5, 0.0, 0.4884], ["Ga", 0.6667, 0.3333, 0.4884], ["Ga", 0.8333, 0.6667, 0.4884], ["Ga", 0.8333, 0.1667, 0.4884], ["N", 0.1667, 0.6667, 0.4747], ["N", 0.3333, 1.0, 0.4747], ["N", 0.1667, 0.1667, 0.4747], ["N", 0.3333, 0.5, 0.4747], ["N", 0.5, 0.8333, 0.4747], ["N", 0.5, 0.3333, 0.4747], ["N", 0.6667, 0.6667, 0.4747], ["N", 0.8333, 1.0, 0.4747], ["N", 0.6667, 0.1667, 0.4747], ["N", 0.8333, 0.5, 0.4747], ["N", 0.0, 0.8333, 0.4747], ["N", 1.0, 0.3333, 0.4747], ["Ga", 0.1667, 0.6667, 0.4329], ["Ga", 0.3333, 1.0, 0.4329], ["Ga", 0.1667, 0.1667, 0.4329], ["Ga", 0.3333, 0.5, 0.4329], ["Ga", 0.5, 0.8333, 0.4329], ["Ga", 0.5, 0.3333, 0.4329], ["Ga", 0.6667, 0.6667, 0.4329], ["Ga", 0.8333, 1.0, 0.4329], ["Ga", 0.6667, 0.1667, 0.4329], ["Ga", 0.8333, 0.5, 0.4329], ["Ga", 0.0, 0.8333, 0.4329], ["Ga", 1.0, 0.3333, 0.4329], ["N", 0.0, 0.5, 0.4192], ["N", 0.1667, 0.8333, 0.4192], ["N", 0.0, 0.0, 0.4192], ["N", 0.1667, 0.3333, 0.4192], ["N", 0.3333, 0.6667, 0.4192], ["N", 0.3333, 0.1667, 0.4192], ["N", 0.5, 0.5, 0.4192], ["N", 0.6667, 0.8333, 0.4192], ["N", 0.5, 0.0, 0.4192], ["N", 0.6667, 0.3333, 0.4192], ["N", 0.8333, 0.6667, 0.4192], ["N", 0.8333, 0.1667, 0.4192], ["Ga", 0.0, 0.5, 0.3774], ["Ga", 0.1667, 0.8333, 0.3774], ["Ga", 0.0, 0.0, 0.3774], ["Ga", 0.1667, 0.3333, 0.3774], ["Ga", 0.3333, 0.6667, 0.3774], ["Ga", 0.3333, 0.1667, 0.3774], ["Ga", 0.5, 0.5, 0.3774], ["Ga", 0.6667, 0.8333, 0.3774], ["Ga", 0.5, 0.0, 0.3774], ["Ga", 0.6667, 0.3333, 0.3774], ["Ga", 0.8333, 0.6667, 0.3774], ["Ga", 0.8333, 0.1667, 0.3774], ["N", 0.1667, 0.6667, 0.3637], ["N", 0.3333, 1.0, 0.3637], ["N", 0.1667, 0.1667, 0.3637], ["N", 0.3333, 0.5, 0.3637], ["N", 0.5, 0.8333, 0.3637], ["N", 0.5, 0.3333, 0.3637], ["N", 0.6667, 0.6667, 0.3637], ["N", 0.8333, 1.0, 0.3637], ["N", 0.6667, 0.1667, 0.3637], ["N", 0.8333, 0.5, 0.3637], ["N", 0.0, 0.8333, 0.3637], ["N", 1.0, 0.3333, 0.3637], ["H", 0.3333, 1.0, 0.3419], ["H", 0.1667, 0.1667, 0.3419], ["H", 0.3333, 0.5, 0.3419], ["H", 0.5, 0.8333, 0.3419], ["H", 0.6667, 0.6667, 0.3419], ["H", 0.6667, 0.1667, 0.3419], ["H", 0.8333, 0.5, 0.3419], ["H", 0.0, 0.8333, 0.3419], ["H", 1.0, 0.3333, 0.3419], ["Ga", 0.9967, 0.4968, 0.0033], ["Ga", 0.1694, 0.8284, 0.999], ["Ga", 0.0056, 0.0006, 0.9994], ["Ga", 0.1659, 0.3337, 0.9987], ["Ga", 0.3399, 0.6635, 0.9994], ["Ga", 0.3368, 0.1728, 0.9997], ["Ga", 0.5025, 0.5002, 0.0048], ["Ga", 0.6669, 0.831, 0.0005], ["Ga", 0.4993, 0.9982, 0.9978], ["Ga", 0.6655, 0.3329, 1.0], ["Ga", 0.8318, 0.665, 0.0009], ["Ga", 0.834, 0.1667, 0.9961], ["N", 0.1707, 0.6632, 0.0135], ["N", 0.3332, 0.0005, 0.0118], ["N", 0.1678, 0.1684, 0.0131], ["N", 0.3322, 0.4964, 0.0143], ["N", 0.5019, 0.8349, 0.0134], ["N", 0.503, 0.3326, 0.0157], ["N", 0.6697, 0.6696, 0.0154], ["N", 0.8365, 0.0009, 0.0119], ["N", 0.6672, 0.1653, 0.012], ["N", 0.8295, 0.4977, 0.0149], ["N", 0.0043, 0.8332, 0.0129], ["N", 0.9971, 0.3286, 0.0138], ["Ga", 0.1679, 0.6667, 0.0554], ["Ga", 0.3337, 0.0003, 0.0545], ["Ga", 0.167, 0.1674, 0.055], ["Ga", 0.3318, 0.4993, 0.0557], ["Ga", 0.5003, 0.834, 0.0551], ["Ga", 0.5006, 0.3325, 0.0564], ["Ga", 0.6679, 0.668, 0.0564], ["Ga", 0.8341, 0.0011, 0.0544], ["Ga", 0.6672, 0.1664, 0.0543], ["Ga", 0.8318, 0.4993, 0.056], ["Ga", 0.0011, 0.8338, 0.055], ["Ga", 0.9991, 0.3314, 0.0552], ["N", 0.0, 0.5, 0.0691], ["N", 0.1667, 0.8333, 0.0691], ["N", 0.0, 0.0, 0.0691], ["N", 0.1667, 0.3333, 0.0691], ["N", 0.3333, 0.6667, 0.0691], ["N", 0.3333, 0.1667, 0.0691], ["N", 0.5, 0.5, 0.0691], ["N", 0.6667, 0.8333, 0.0691], ["N", 0.5, 0.0, 0.0691], ["N", 0.6667, 0.3333, 0.0691], ["N", 0.8333, 0.6667, 0.0691], ["N", 0.8333, 0.1667, 0.0691], ["Ga", 0.0, 0.5, 0.1109], ["Ga", 0.1667, 0.8333, 0.1109], ["Ga", 0.0, 0.0, 0.1109], ["Ga", 0.1667, 0.3333, 0.1109], ["Ga", 0.3333, 0.6667, 0.1109], ["Ga", 0.3333, 0.1667, 0.1109], ["Ga", 0.5, 0.5, 0.1109], ["Ga", 0.6667, 0.8333, 0.1109], ["Ga", 0.5, 0.0, 0.1109], ["Ga", 0.6667, 0.3333, 0.1109], ["Ga", 0.8333, 0.6667, 0.1109], ["Ga", 0.8333, 0.1667, 0.1109], ["N", 0.1667, 0.6667, 0.1246], ["N", 0.3333, 1.0, 0.1246], ["N", 0.1667, 0.1667, 0.1246], ["N", 0.3333, 0.5, 0.1246], ["N", 0.5, 0.8333, 0.1246], ["N", 0.5, 0.3333, 0.1246], ["N", 0.6667, 0.6667, 0.1246], ["N", 0.8333, 1.0, 0.1246], ["N", 0.6667, 0.1667, 0.1246], ["N", 0.8333, 0.5, 0.1246], ["N", 0.0, 0.8333, 0.1246], ["N", 1.0, 0.3333, 0.1246], ["Ga", 0.1667, 0.6667, 0.1664], ["Ga", 0.3333, 1.0, 0.1664], ["Ga", 0.1667, 0.1667, 0.1664], ["Ga", 0.3333, 0.5, 0.1664], ["Ga", 0.5, 0.8333, 0.1664], ["Ga", 0.5, 0.3333, 0.1664], ["Ga", 0.6667, 0.6667, 0.1664], ["Ga", 0.8333, 1.0, 0.1664], ["Ga", 0.6667, 0.1667, 0.1664], ["Ga", 0.8333, 0.5, 0.1664], ["Ga", 0.0, 0.8333, 0.1664], ["Ga", 1.0, 0.3333, 0.1664], ["N", 0.0, 0.5, 0.1801], ["N", 0.1667, 0.8333, 0.1801], ["N", 0.0, 0.0, 0.1801], ["N", 0.1667, 0.3333, 0.1801], ["N", 0.3333, 0.6667, 0.1801], ["N", 0.3333, 0.1667, 0.1801], ["N", 0.5, 0.5, 0.1801], ["N", 0.6667, 0.8333, 0.1801], ["N", 0.5, 0.0, 0.1801], ["N", 0.6667, 0.3333, 0.1801], ["N", 0.8333, 0.6667, 0.1801], ["N", 0.8333, 0.1667, 0.1801], ["Ga", 0.0, 0.5, 0.2219], ["Ga", 0.1667, 0.8333, 0.2219], ["Ga", 0.0, 0.0, 0.2219], ["Ga", 0.1667, 0.3333, 0.2219], ["Ga", 0.3333, 0.6667, 0.2219], ["Ga", 0.3333, 0.1667, 0.2219], ["Ga", 0.5, 0.5, 0.2219], ["Ga", 0.6667, 0.8333, 0.2219], ["Ga", 0.5, 0.0, 0.2219], ["Ga", 0.6667, 0.3333, 0.2219], ["Ga", 0.8333, 0.6667, 0.2219], ["Ga", 0.8333, 0.1667, 0.2219], ["N", 0.1667, 0.6667, 0.2356], ["N", 0.3333, 1.0, 0.2356], ["N", 0.1667, 0.1667, 0.2356], ["N", 0.3333, 0.5, 0.2356], ["N", 0.5, 0.8333, 0.2356], ["N", 0.5, 0.3333, 0.2356], ["N", 0.6667, 0.6667, 0.2356], ["N", 0.8333, 1.0, 0.2356], ["N", 0.6667, 0.1667, 0.2356], ["N", 0.8333, 0.5, 0.2356], ["N", 0.0, 0.8333, 0.2356], ["N", 1.0, 0.3333, 0.2356], ["H", 0.3333, 1.0, 0.2574], ["H", 0.1667, 0.1667, 0.2574], ["H", 0.3333, 0.5, 0.2574], ["H", 0.5, 0.8333, 0.2574], ["H", 0.6667, 0.6667, 0.2574], ["H", 0.6667, 0.1667, 0.2574], ["H", 0.8333, 0.5, 0.2574], ["H", 0.0, 0.8333, 0.2574], ["H", 1.0, 0.3333, 0.2574], ["O", 0.2742, 0.6148, 0.6377], ["O", 0.6578, 0.7101, 0.6843], ["N", 0.7137, 0.7793, 0.905], ["O", 0.4076, 0.1473, 0.7884], ["O", 0.9508, 0.9768, 0.6918], ["Zr", 0.38, 0.2401, 0.8216], ["O", 0.3314, 0.8918, 0.9015], ["Zr", 0.7778, 0.8937, 0.7735], ["O", 0.054, 0.0355, 0.64], ["O", 0.1393, 0.3535, 0.9605], ["O", 0.8679, 0.0289, 0.8067], ["O", 0.6623, 0.0018, 0.9098], ["Si", 0.0816, 0.0115, 0.9279], ["Zr", 0.2987, 0.0242, 0.8808], ["N", 0.7219, 0.5091, 0.7484], ["O", 0.9986, 0.5386, 0.642], ["O", 0.1775, 0.1219, 0.8197], ["Si", 0.5141, 0.1013, 0.7754], ["O", 0.5186, 0.1866, 0.9041], ["O", 0.8368, 0.1666, 0.639], ["O", 0.6766, 0.4077, 0.8715], ["O", 0.9475, 0.2384, 0.8429], ["Zr", 0.8193, 0.5108, 0.6709], ["O", 0.6995, 0.3405, 0.6397], ["O", 0.8298, 0.8127, 0.736], ["O", 0.0189, 0.3264, 0.7586], ["N", 0.4179, 0.7937, 0.8435], ["O", 0.4962, 0.9924, 0.9579], ["O", 0.2456, 0.0142, 0.677], ["O", 0.6247, 0.3158, 0.9594], ["Zr", 0.6502, 0.6107, 0.72], ["Zr", 0.8941, 0.8108, 0.8837], ["Si", 0.0423, 0.4081, 0.8457], ["O", 0.1192, 0.6929, 0.7556], ["Si", 0.9474, 0.1885, 0.7388], ["O", 0.4327, 0.8131, 0.7004], ["O", 0.1901, 0.2213, 0.6788], ["Si", 0.7327, 0.4152, 0.7767], ["O", 0.5668, 0.8123, 0.7519], ["O", 0.0059, 0.0775, 0.7457], ["Zr", 0.7991, 0.9742, 0.9339], ["O", 0.5354, 0.1032, 0.6994], ["Si", 0.1629, 0.6579, 0.651], ["O", 0.8802, 0.971, 0.856], ["Zr", 0.0038, 0.9409, 0.8239], ["O", 0.9391, 0.4592, 0.8593], ["Si", 0.8333, 0.4532, 0.8838], ["O", 0.4844, 0.554, 0.7453], ["O", 0.1867, 0.8028, 0.6383], ["Zr", 0.649, 0.5933, 0.8244], ["Zr", 0.3101, 0.7555, 0.9319], ["O", 0.7815, 0.068, 0.7466], ["Zr", 0.3106, 0.4218, 0.6574], ["O", 0.0158, 0.0128, 0.9593], ["Zr", 0.9424, 0.6847, 0.7486], ["O", 0.9679, 0.0291, 0.9081], ["O", 0.6543, 0.7256, 0.7962], ["Zr", 0.5985, 0.9709, 0.7193], ["O", 0.4465, 0.9947, 0.7478], ["O", 0.3305, 0.2144, 0.6367], ["O", 0.4408, 0.7074, 0.9073], ["O", 0.1277, 0.3244, 0.6368], ["Si", 0.8329, 0.0729, 0.839], ["O", 0.0986, 0.909, 0.7301], ["O", 0.3584, 0.2304, 0.9625], ["O", 0.4213, 0.0484, 0.844], ["Zr", 0.3483, 0.589, 0.8331], ["Si", 0.3067, 0.6547, 0.7026], ["N", 0.5029, 0.5398, 0.6387], ["Si", 0.205, 0.1095, 0.6581], ["O", 0.0276, 0.8463, 0.9198], ["O", 0.7728, 0.3362, 0.6927], ["O", 0.2327, 0.0971, 0.9145], ["O", 0.9061, 0.5025, 0.7792], ["O", 0.6979, 0.8301, 0.6356], ["Zr", 0.3155, 0.0191, 0.7161], ["O", 0.8883, 0.6105, 0.897], ["O", 0.9788, 0.2393, 0.706], ["Zr", 0.0057, 0.3731, 0.9379], ["O", 0.3832, 0.669, 0.961], ["Si", 0.6545, 0.6819, 0.6505], ["O", 0.8978, 0.6392, 0.705], ["O", 0.8427, 0.6585, 0.9624], ["O", 0.8281, 0.3495, 0.9096], ["O", 0.1916, 0.4637, 0.8616], ["Zr", 0.959, 0.1372, 0.6697], ["Si", 0.4295, 0.6535, 0.7573], ["Zr", 0.5825, 0.8321, 0.8749], ["O", 0.0995, 0.9191, 0.8617], ["O", 0.4002, 0.2098, 0.7251], ["O", 0.7329, 0.0434, 0.6869], ["O", 0.1736, 0.6489, 0.686], ["Si", 0.5014, 0.3569, 0.9495], ["O", 0.1239, 0.5835, 0.9218], ["Si", 0.9802, 0.9507, 0.7234], ["O", 0.3416, 0.6145, 0.7873], ["Zr", 0.6364, 0.1458, 0.9326], ["O", 0.9576, 0.4806, 0.9644], ["N", 0.5194, 0.4284, 0.9164], ["Zr", 0.6139, 0.306, 0.7212], ["Zr", 0.5511, 0.6424, 0.9316], ["O", 0.6607, 0.4284, 0.8064], ["O", 0.5307, 0.503, 0.9661], ["O", 0.2888, 0.62, 0.7374], ["Zr", 0.6663, 0.1572, 0.6614], ["O", 0.5452, 0.6495, 0.8538], ["N", 0.6567, 0.2499, 0.763], ["Zr", 0.1073, 0.5228, 0.7729], ["O", 0.3367, 0.5362, 0.6908], ["O", 0.5173, 0.0269, 0.6377], ["Si", 0.5282, 0.3284, 0.8899], ["O", 0.6213, 0.4552, 0.6932], ["O", 0.4246, 0.4417, 0.82], ["Si", 0.5055, 0.9672, 0.8329], ["O", 0.8366, 0.7214, 0.844], ["O", 0.4014, 0.256, 0.8665], ["O", 0.7831, 0.6441, 0.6412], ["N", 0.8255, 0.1675, 0.9541], ["O", 0.1705, 0.7875, 0.9599], ["O", 0.539, 0.0061, 0.7988], ["N", 0.6671, 0.0174, 0.8479], ["Zr", 0.9823, 0.6567, 0.9383], ["O", 0.6754, 0.8153, 0.9607], ["O", 0.9361, 0.8374, 0.7861], ["O", 0.1081, 0.49, 0.8154]]}, "definitions": "The barrier for holes is the channel's valence edge less the insulator's, and that for electrons is the insulator's conduction edge less the channel's. By our own rule, the glass's valence edge passes over one filled level for every 20 anions, which in oxides usually puts it 0.2 to 0.7 eV under the highest, and with nitrogen can put it further. Its conduction edge passes over up to as many empty levels that are spread over fewer than ten atoms.", "run_times": ["r²SCAN and HSE06 on the channel's crystal (4 atoms): 11 s on 16 vCPUs (Intel Xeon).", "melt, quench and vibrations of the glass with PET-MAD, 6 runs (102 atoms): 2,587 to 2,703 s each on 4 vCPUs (AMD EPYC).", "r²SCAN relaxation of the glass in the DFT code, 6 runs (102 atoms): 166 to 780 s each on 16 vCPUs (AMD EPYC, Intel Xeon).", "levels of the glass in the DFT code, once with HSE06 and twice with dielectric-dependent PBE0, 6 runs (102 atoms): 200 to 334 s each on 16 vCPUs (AMD EPYC, Intel Xeon).", "melt and quench of the insulator on the channel with PET-MAD, 10 runs (293 atoms): 1,430 to 2,795 s each on 16 vCPUs (AMD EPYC, Intel Xeon).", "r²SCAN relaxation of the stack in the DFT code, 10 runs (383 atoms): 269 to 546 s each on 16 vCPUs (AMD EPYC, Intel Xeon)."]}